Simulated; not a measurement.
{"formula": "La2Ag3In5", "space_group": "Cmc2_1", "property": "relaxed structure and formation energy", "method": {"name": "r²SCAN", "program": "dft", "known_error": "On alloys and other crystals with few anions or none in our tests, it missed measured formation enthalpies by 0.05 eV per atom and volumes by 1.5% on average. Its competing phases and elements may have used any of our builds. Put on one zero, their energies agreed within 0.13 meV per atom in nine of ten, but about one magnetic run in fifty ended in another state."}, "notes": ["A learned potential took the relaxation's first steps, and DFT finished it. No distortion of lower symmetry was looked for, except any that an order of spins or orbitals brings, so the crystal may be unstable against one.", "The hull is built from a list of measured and predicted phases of these elements, in the same method. Most of those were relaxed by a learned potential and then loosely by DFT, which in a few left the potential's cell as it was.", "In our tests the cohesive energies of 22 transition metals missed by 0.4 eV per atom on average, and a compound carries its elements' errors in proportion.", "The states at the Fermi level are averaged over about 0.1 eV.", "A label such as La1 counts that element's sites, in the structure's order.", "The formation energy is relative to double hcp La, fcc Ag and tetragonal In.", "Our list of phases has no other structure of this formula, so none was compared."], "values": {"formation_energy_eV_per_atom": -0.439, "energy_above_hull_meV_per_atom": 9, "cohesive_energy_eV_per_atom": 3.29, "band_gap_eV": 0.0, "states_at_fermi_level_per_eV_per_atom": 0.41, "unenhanced_sommerfeld_coefficient_mJ_per_K2_per_mol_of_atoms": 0.96, "density_g_per_cm3": 7.99, "volume_Å3_per_atom": 24.42, "magnetic_order": "none", "dimensions_of_bonding": 3, "is_polar": true, "nearest_neighbours_Å": {"Ag–In": 2.8, "La–Ag": 3.25}, "neighbours": {"La1": "6 Ag at 3.25 to 3.65 Å, 8 In at 3.32 to 3.75 Å and 2 La at 3.83 Å", "La2": "5 Ag (2 at 3.35, 2 at 3.68 and 1 at 3.71 Å) and 10 In at 3.40 to 3.87 Å", "Ag1": "6 In at 2.81 to 3.25 Å and 4 La (1 at 3.25, 2 at 3.35 and 1 at 3.65 Å)", "Ag2": "7 In at 2.81 to 2.90 Å and 2 La at 3.68 Å", "Ag3": "5 In at 2.80 to 2.96 Å and 5 La (2 at 3.36, 2 at 3.42 and 1 at 3.71 Å)", "In1": "3 Ag (2 at 2.80 and 1 at 2.97 Å), 3 In (1 at 2.97 and 2 at 3.42 Å) and 4 La (2 at 3.40, 1 at 3.41 and 1 at 3.47 Å)", "In2": "4 Ag (1 at 2.81 and 3 at 2.90 Å), 5 In (1 at 3.05, 2 at 3.38 and 2 at 3.60 Å) and 3 La (2 at 3.40 and 1 at 3.61 Å)", "In3": "3 Ag (1 at 2.85 and 2 at 2.87 Å), 4 In (1 at 2.97, 1 at 3.05 and 2 at 3.38 Å) and 3 La (2 at 3.42 and 1 at 3.51 Å)", "In4": "4 Ag (1 at 2.81, 1 at 2.89 and 2 at 3.25 Å), 7 In (1 at 3.02 and 6 at 3.42 to 3.80 Å) and 3 La (2 at 3.75 and 1 at 3.87 Å)", "In5": "4 Ag (2 at 2.84, 1 at 2.87 and 1 at 2.96 Å), 1 In at 3.02 Å and 5 La (2 at 3.32, 2 at 3.48 and 1 at 3.54 Å)"}, "lowest_mixture_of_other_formulas": [{"formula": "La3Ag4In7", "space_group": "C2/m", "share_of_atoms": 0.7, "formation_energy_eV_per_atom": -0.469, "structure_is_from": "Alexandria"}, {"formula": "La4AgIn12", "space_group": "Im-3m", "share_of_atoms": 0.212, "formation_energy_eV_per_atom": -0.562, "structure_is_from": "Alexandria"}, {"formula": "Ag", "share_of_atoms": 0.087}], "energy_above_that_mixture_meV_per_atom": 9}, "structure": {"cell": {"a": 4.815, "b": 27.075, "c": 7.492}, "sites": [["La", "4a", 0, 0.0147, 0], ["La", "4a", 0, 0.327, 0.0227], ["Ag", "4a", 0, 0.1059, 0.7185], ["Ag", "4a", 0, 0.2756, 0.527], ["Ag", "4a", 0, 0.4489, 0.796], ["In", "4a", 0, 0.1037, 0.3225], ["In", "4a", 0, 0.2058, 0.8212], ["In", "4a", 0, 0.2103, 0.228], ["In", "4a", 0, 0.379, 0.5045], ["In", "4a", 0, 0.4493, 0.1915]], "relaxed_in": "r²SCAN", "before_relaxation": {"source": "a calculated one from the Alexandria database", "space_group": "Cmc2_1", "cell": {"a": 4.849, "b": 27.23, "c": 7.538}, "sites": [["La", "4a", 0, 0.0149, 0], ["La", "4a", 0, 0.3268, 0.0246], ["Ag", "4a", 0, 0.1054, 0.7205], ["Ag", "4a", 0, 0.2743, 0.5304], ["Ag", "4a", 0, 0.4495, 0.7954], ["In", "4a", 0, 0.1031, 0.3253], ["In", "4a", 0, 0.205, 0.8248], ["In", "4a", 0, 0.2093, 0.2305], ["In", "4a", 0, 0.3786, 0.5051], ["In", "4a", 0, 0.4494, 0.1886]]}}, "notes_on_the_results": {"notes": ["The relaxed crystal is itself among the listed phases, one from Alexandria.", "No lower state came from starting with parallel or opposed spins."]}, "run_times": {"relaxation_and_ground_state": ["The learned potential PET-MAD, first guess at the structure, which DFT may not use (20 atoms): 25 s on 4 vCPUs (AMD EPYC).", "r²SCAN single point, 2 runs (20 atoms): 45 s (80 k-points, light settings) and 56 s (20 k-points, spin-polarised) on 4 vCPUs (Intel Xeon).", "r²SCAN single point, 11 runs: from 9 s (20 atoms, 100 k-points, light settings) to 2.2 min (40 atoms, 50 k-points, spin-polarised, light settings) on 16 vCPUs, summing to 6.6 min.", "r²SCAN relaxation (20 atoms, 80 k-points, 5 steps): 20 s on 16 vCPUs (AMD EPYC).", "r²SCAN single point with band energies (20 atoms, 120 k-points, bands at 118 k-points): 33 s on 16 vCPUs (AMD EPYC).", "Together these used 2.1 vCPU-hours."]}}